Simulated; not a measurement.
{"formula": "Ga2MoO4(SeO3)2", "space_group": "Pnma", "property": "relaxed structure and formation energy", "method": {"name": "r²SCAN", "program": "dft", "known_error": "On oxides and halides in our tests, it missed measured formation enthalpies by 0.07 eV per atom and volumes by 1% on average. Its competing phases and elements may have used any of our builds. Put on one zero, their energies agreed within 0.13 meV per atom in nine of ten, but about one magnetic run in fifty ended in another state."}, "notes": ["A learned potential took the relaxation's first steps, and DFT finished it. No distortion of lower symmetry was looked for, except any that an order of spins or orbitals brings, so the crystal may be unstable against one.", "The hull is built from a list of measured and predicted phases of these elements, in the same method. Most of those were relaxed by a learned potential and then loosely by DFT, which in a few left the potential's cell as it was.", "In our tests the cohesive energies of 22 transition metals missed by 0.4 eV per atom on average, and a compound carries its elements' errors in proportion.", "A label such as Se1 counts that element's sites, in the structure's order.", "Our list of phases has no other structure of this formula, so none was compared.", "In a wide-gap oxide of Ti, V, Nb, Ta, Mo or W, the gap in r²SCAN is typically 0 to 15% below the measured edge of absorption, by our tests."], "structure": {"cell": {"a": 8.802, "b": 6.034, "c": 15.056}, "sites": [["Ga", "8d", 0.0025, 0.0061, 0.1478], ["Mo", "4c", 0.333, 0.25, 0.1634], ["Se", "4c", 0.2723, 0.25, 0.4931], ["Se", "4c", 0.3109, 0.25, 0.8076], ["O", "4c", 0.1101, 0.25, 0.7991], ["O", "4c", 0.1314, 0.25, 0.1101], ["O", "4c", 0.4051, 0.25, 0.5813], ["O", "4c", 0.4094, 0.25, 0.28], ["O", "8d", 0.0838, 0.5268, 0.6147], ["O", "8d", 0.1619, 0.5285, 0.9364], ["O", "8d", 0.161, 0.5285, 0.2395]], "relaxed_in": "r²SCAN", "before_relaxation": {"source": "a measured one from the Crystallography Open Database", "space_group": "Pnma", "cell": {"a": 8.74, "b": 6.013, "c": 15.022}, "sites": [["Ga", "8d", 0.0067, 0.0074, 0.1467], ["Mo", "4c", 0.3389, 0.25, 0.1629], ["Se", "4c", 0.271, 0.25, 0.4916], ["Se", "4c", 0.3058, 0.25, 0.806], ["O", "4c", 0.1043, 0.25, 0.7992], ["O", "4c", 0.1355, 0.25, 0.1074], ["O", "4c", 0.403, 0.25, 0.5798], ["O", "4c", 0.4158, 0.25, 0.28], ["O", "8d", 0.076, 0.5283, 0.6141], ["O", "8d", 0.1626, 0.5282, 0.9353], ["O", "8d", 0.1675, 0.5289, 0.238]]}}, "values": {"formation_energy_eV_per_atom": -1.568, "energy_above_hull_meV_per_atom": 0, "cohesive_energy_eV_per_atom": 4.55, "band_gap_eV": 3.93, "gap_is_direct": true, "least_direct_gap_eV": 3.93, "density_g_per_cm3": 4.6, "volume_Å3_per_atom": 13.33, "magnetic_order": "none", "dimensions_of_bonding": 3, "is_polar": false, "nearest_neighbours_Å": {"Se–O": 1.69, "Mo–O": 1.7, "Ga–O": 1.93}, "neighbours": {"Ga": "6 O at 1.93 to 2.01 Å [GaO₆ octahedron, angles 79 to 102°]", "Mo": "4 O (2 at 1.70, 1 at 1.88 and 1 at 1.95 Å) [MoO₄, with angles of 102, 104, 105 and 135°; 2 more O at 2.54 Å]", "Se1 and Se2": "3 O at 1.69 to 1.77 Å [SeO₃ trigonal pyramid]", "O1 and O3": "1 Se at 1.77 Å and 2 Ga at 2.00 to 2.01 Å", "O2 and O4": "2 Ga at 1.94 to 2.00 Å and 1 Mo at 1.88 to 1.95 Å", "O5": "1 Mo at 1.70 Å", "O6 and O7": "1 Se at 1.69 to 1.70 Å and 1 Ga at 1.93 to 1.97 Å (Se–O–Ga 127 to 130°)"}, "shortest_distances_of_other_pairs_Å": {"Ga–Ga": 2.94, "Ga–Mo": 3.27}, "lowest_mixture_of_other_formulas": [{"formula": "Ga2(SeO3)3", "space_group": "P6_3/m", "share_of_atoms": 0.622, "formation_energy_eV_per_atom": -1.233, "structure_is_by_analogy": true}, {"formula": "Ga2Mo3O12", "space_group": "Pbcn", "share_of_atoms": 0.378, "formation_energy_eV_per_atom": -2.079, "structure_is_by_analogy": true}], "energy_above_that_mixture_meV_per_atom": -15}, "measured": ["Measured at an unlisted temperature: a = 8.740 Å, b = 6.013 Å and c = 15.022 Å (Kong et al., Dalton Transactions, 2009; COD 7001531). The relaxed volume is 1.3% larger. In the measured cell, the relaxed fractional coordinates put every atom within 0.07 Å of its measured place.", "Measured: volume 13.16 Å³/atom (293 K, diffraction)."], "notes_on_the_results": {"notes": ["Through its 6 O, Ga shares edges with 2 Ga, and corners with 2 Mo and 4 Se. Through its 4 O, Mo shares corners with 4 Ga. Through its 3 O, each Se shares corners with 4 Ga.", "The formation energy is relative to α-Ga, bcc Mo, trigonal Se and O₂ molecules.", "The relaxed crystal is itself among the listed phases, one from the Materials Project, and the Materials Project or the COD lists a sample in its space group.", "No moments survive from a start with parallel spins.", "The band gap is direct, at Γ. The conduction bands are as low at a point near k = (0, 0.27, 0), to within 0.01 eV. Here k is in the reciprocal axes of the conventional cell."]}, "run_times": {"relaxation_and_ground_state": ["The learned potential PET-MAD, first guess at the structure, which DFT may not use (60 atoms): 24 s on 4 vCPUs (AMD EPYC).", "r²SCAN single point, 2 runs (60 atoms): 23 s (60 k-points) and 28 s (12 k-points, spin-polarised) on 16 vCPUs (AMD EPYC).", "r²SCAN relaxation (60 atoms, 12 k-points, 7 steps): 26 s on 16 vCPUs (AMD EPYC).", "r²SCAN single point with band energies, 2 runs (60 atoms, 12 k-points): 28 s (bands at 11 k-points) and 39 s (bands at 39 k-points) on 16 vCPUs (AMD EPYC).", "Together these used 40 vCPU-minutes."]}}